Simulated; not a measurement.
{"formula": "C11H6ClO3P", "space_group": "P-1", "property": "effective masses", "method": {"name": "r²SCAN+rVV10 without spin–orbit coupling or phonons, as the bare bands' conductivity masses, averaged over each edge's carriers at 300 K", "program": "The DFT code and BoltzTraP2 26.3.1"}, "notes": ["A carrier's mass is the harmonic mean over directions.", "The distance to the next band is the least at one k-point, among the states within 0.1 eV of the edge.", "A density-of-states mass gives the effective density of states at 300 K, and can lie under the conductivity mass where a band isn't parabolic.", "Values are capped at 50 mₑ. A heavier mass is only rough, and the interpolation's noise can make it far too light.", "Coordinates of k are in the reciprocal axes of the conventional cell.", "The remaining notes are on the crystal's structure and ground state.", "In a crystal of molecules, the gap in r²SCAN+rVV10 was typically 35 to 45% narrower than by G₀W₀ in our tests."], "values": {"electron_mass_mₑ": 7.6, "electron_masses_by_direction_mₑ": {"at 2° from [1−10]": 4.1, "at 8° from the normal to the ab plane": 8.1, "at 15° from [110]": 37}, "electron_density_of_states_mass_mₑ": 8.8, "effective_density_of_conduction_states_at_300_K_per_cm3": 6.5e+20, "conduction_bottom_at": "zone-boundary point k = (0.5, 0, 0)", "distance_to_the_next_conduction_band_eV": 0.01, "hole_mass_mₑ": 11, "hole_masses_by_direction_mₑ": {"at 23° from the normal to the ac plane": 5.1, "along a": 15, "at 2° from the normal to the ab plane": "over 50"}, "hole_density_of_states_mass_mₑ": 9.3, "effective_density_of_valence_states_at_300_K_per_cm3": 7.1e+20, "valence_top_at": "zone-boundary point k = (0.5, 0, 0)", "distance_to_the_next_valence_band_eV": 0.0}, "structure": {"cell": {"a": 6.876, "b": 8.263, "c": 10.111, "alpha": 104.67, "beta": 101.11, "gamma": 113.16}, "sites": [["C", "2i", 0.1672, 0.2843, 0.1985], ["C", "2i", 0.1811, 0.1189, 0.1971], ["C", "2i", 0.1895, 0.4091, 0.3264], ["C", "2i", 0.2185, 0.08, 0.3215], ["C", "2i", 0.2239, 0.3714, 0.4553], ["C", "2i", 0.2389, 0.4987, 0.5849], ["C", "2i", 0.2403, 0.2041, 0.4547], ["C", "2i", 0.2641, 0.4626, 0.7099], ["C", "2i", 0.2737, 0.1698, 0.5883], ["C", "2i", 0.282, 0.2999, 0.711], ["C", "2i", 0.2857, 0.9989, 0.593], ["H", "2i", 0.1413, 0.314, 0.0999], ["H", "2i", 0.165, 0.0198, 0.0968], ["H", "2i", 0.1821, 0.5392, 0.3319], ["H", "2i", 0.2292, 0.9522, 0.3167], ["H", "2i", 0.2299, 0.6262, 0.583], ["H", "2i", 0.271, 0.5564, 0.8093], ["P", "2i", 0.4033, 0.1426, 0.8855], ["O", "2i", 0.2623, 0.8681, 0.4943], ["O", "2i", 0.3033, 0.277, 0.8419], ["O", "2i", 0.3222, 0.9809, 0.7289], ["Cl", "2i", 0.2576, 0.6945, 0.0929]], "relaxed_in": "r²SCAN+rVV10", "starting_structure": "a measured one from the Crystallography Open Database"}, "ground_state": {"method": "r²SCAN+rVV10", "program": "dft", "energy_above_hull_meV_per_atom": 249, "magnetic_order": "none"}, "notes_on_the_results": {"notes": ["Holes, whose edge lies at the zone-boundary point k = (0.5, 0, 0): 5.10 mₑ at 23° from the normal to the ac plane, 15.4 along a and 130 at 2° from the normal to the ab plane, with a harmonic mean of 11.2. Their density-of-states mass, with all bands and valleys, is 9.33 mₑ. At the edge's own wavevector, the next band lies 0.28 eV lower. Among the states within 0.1 eV of the edge, that vertical distance falls to zero."], "on_the_method": {"known_error": "We have no test on crystals of molecules or on bands as narrow as its electrons' and holes', whose masses depend strongly on the functional, and whose real carriers often hop as small polarons."}}, "run_times": {"this_property": ["r²SCAN+rVV10 single point with band energies, 5 runs (44 atoms, 24 k-points): from 27 s (bands at 62 k-points) to 39 s (bands at 320 k-points) on 16 vCPUs (Intel Xeon), summing to 2.9 min.", "BoltzTraP2, band interpolation and Boltzmann transport (44 atoms, 5 bands, 551 irreducible k-points): 5 s on 4 vCPUs (Intel Xeon).", "Together these used 47 vCPU-minutes."]}}